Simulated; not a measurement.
{"material": "amorphous La₁O₀.₉₁N₀.₃₉ on GaN", "family": "amorphous insulators on GaN and silicon carbide", "design": {"channel": "GaN", "host": "La", "guest": null, "share": 0.3, "nitrogen": 0.3}, "what": "one periodic stack of amorphous La₁O₀.₉₁N₀.₃₉ and GaN(0001), with two interfaces", "formula": "Ga120La43H18N139O45", "method": "Quenched from the melt with the learned potential PET-MAD, and partly relaxed in r²SCAN with the channel's inner planes held. The barriers use this stack's line-up, HSE06 edges for the channel, and dielectric-dependent PBE0 edges for the vibrating glass. The channel is two mirrored halves, whose backs are capped with hydrogen and face each other across a gap.", "check_against_measurements": {"summary": "Barriers for holes were compared with 18 photoemission values from three groups, mostly of simple oxides on GaN. A change of insulator within one group's values was 0.63 eV off, against 1.03 eV for predicting no change, but among the metal oxides alone it was hardly better than predicting no change. Barriers for electrons failed the same check (1.6 eV off, no better than no change), and oxynitrides, the interface's own dipole and the other properties are unchecked.", "properties": {"barrier for holes": {"bar": "missed, with an error in a change of 0.63 eV, where 0.5 was allowed and predicting no change gives 1.03", "least_change_taken_as_resolved": "0.65 eV"}}, "failed": {"barrier for electrons": "an error in a change of 1.63 eV, against a bar of 0.50 and 1.60 for predicting no change"}}, "known_limit": "Against 12 measured cases on GaN and SiC, ten of this method's conduction edges were within about 0.8 eV, as often high as low. MgO's was about 3 eV too low, and that of an oxide of Al and Ti 1.5 eV too high. So a change in the barrier for electrons between insulators was no better than predicting none.", "caveats": ["By our own rule, a cell is partly crystallised if its cations' strongest Bragg peak is over half a perfect crystal's. Glassy ones have 0.15 to 0.4 of it, and some lie between.", "The hybrid's gaps of these glasses can miss those of real films by about 2 eV either way. Silica's is 9.9 eV against a measured 8.9 (Afanas'ev and Stesmans, 2000), and MgO's barriers on GaN are 2.3 eV for holes and 0.1 for electrons, against a measured 1.2 and 2.8 (Supardan and colleagues, 2019)."], "against_photoemission": "This very pair wasn't compared. In the check's La₂O₃ on GaN, the barrier for holes is 0.97 eV below one group's measured value. Nitrogen moves the valence edge, and this design may miss by another amount.", "quench_ps": 13.8, "partly_crystallised": false, "strongest_bragg_peak_of_the_cations": 0.295, "barriers_ev": {"electrons": 0.539, "holes": -0.892}, "r2scan_gap_at_one_k_point_ev": 1.056, "largest_force_left_ev_angstrom": 0.162, "structure_from_learned_potential": {"lattice_angstrom": [[9.567, 5.524, 0.0], [-9.567, 5.524, 0.0], [0.0, 0.0, 49.986]], "sites_fractional": [["Ga", 0.0044, 0.5044, 0.5624], ["Ga", 0.1551, 0.8357, 0.5641], ["Ga", 0.9937, 0.9958, 0.5533], ["Ga", 0.1706, 0.3275, 0.5626], ["Ga", 0.3374, 0.6608, 0.5621], ["Ga", 0.3397, 0.1661, 0.5628], ["Ga", 0.5189, 0.4976, 0.5599], ["Ga", 0.6657, 0.8314, 0.5633], ["Ga", 0.499, 0.9984, 0.5616], ["Ga", 0.6713, 0.3555, 0.5589], ["Ga", 0.8112, 0.6489, 0.5586], ["Ga", 0.8326, 0.1732, 0.564], ["N", 0.1715, 0.6716, 0.5507], ["N", 0.3285, 0.9947, 0.5493], ["N", 0.167, 0.1601, 0.5486], ["N", 0.3401, 0.4938, 0.5501], ["N", 0.5009, 0.8322, 0.5492], ["N", 0.4957, 0.327, 0.5457], ["N", 0.663, 0.6727, 0.5458], ["N", 0.8293, 0.0044, 0.5495], ["N", 0.6667, 0.1756, 0.5505], ["N", 0.8445, 0.5034, 0.5458], ["N", 0.9861, 0.8234, 0.5482], ["N", 0.0046, 0.3352, 0.5504], ["Ga", 0.1675, 0.6677, 0.5105], ["Ga", 0.3327, 0.9992, 0.5101], ["Ga", 0.1695, 0.1683, 0.5088], ["Ga", 0.3347, 0.4995, 0.51], ["Ga", 0.4999, 0.8328, 0.5099], ["Ga", 0.499, 0.3322, 0.5078], ["Ga", 0.6659, 0.6679, 0.5079], ["Ga", 0.8298, 0.0003, 0.509], ["Ga", 0.6664, 0.1679, 0.5101], ["Ga", 0.8353, 0.5, 0.5078], ["Ga", 0.9992, 0.83, 0.5084], ["Ga", 0.0004, 0.3338, 0.5103], ["N", 0.0, 0.5, 0.4965], ["N", 0.1667, 0.8333, 0.4965], ["N", 0.0, 0.0, 0.4965], ["N", 0.1667, 0.3333, 0.4965], ["N", 0.3333, 0.6667, 0.4965], ["N", 0.3333, 0.1667, 0.4965], ["N", 0.5, 0.5, 0.4965], ["N", 0.6667, 0.8333, 0.4965], ["N", 0.5, 0.0, 0.4965], ["N", 0.6667, 0.3333, 0.4965], ["N", 0.8333, 0.6667, 0.4965], ["N", 0.8333, 0.1667, 0.4965], ["Ga", 0.0, 0.5, 0.4574], ["Ga", 0.1667, 0.8333, 0.4574], ["Ga", 0.0, 0.0, 0.4574], ["Ga", 0.1667, 0.3333, 0.4574], ["Ga", 0.3333, 0.6667, 0.4574], ["Ga", 0.3333, 0.1667, 0.4574], ["Ga", 0.5, 0.5, 0.4574], ["Ga", 0.6667, 0.8333, 0.4574], ["Ga", 0.5, 0.0, 0.4574], ["Ga", 0.6667, 0.3333, 0.4574], ["Ga", 0.8333, 0.6667, 0.4574], ["Ga", 0.8333, 0.1667, 0.4574], ["N", 0.1667, 0.6667, 0.4446], ["N", 0.3333, 1.0, 0.4446], ["N", 0.1667, 0.1667, 0.4446], ["N", 0.3333, 0.5, 0.4446], ["N", 0.5, 0.8333, 0.4446], ["N", 0.5, 0.3333, 0.4446], ["N", 0.6667, 0.6667, 0.4446], ["N", 0.8333, 1.0, 0.4446], ["N", 0.6667, 0.1667, 0.4446], ["N", 0.8333, 0.5, 0.4446], ["N", 0.0, 0.8333, 0.4446], ["N", 1.0, 0.3333, 0.4446], ["Ga", 0.1667, 0.6667, 0.4054], ["Ga", 0.3333, 1.0, 0.4054], ["Ga", 0.1667, 0.1667, 0.4054], ["Ga", 0.3333, 0.5, 0.4054], ["Ga", 0.5, 0.8333, 0.4054], ["Ga", 0.5, 0.3333, 0.4054], ["Ga", 0.6667, 0.6667, 0.4054], ["Ga", 0.8333, 1.0, 0.4054], ["Ga", 0.6667, 0.1667, 0.4054], ["Ga", 0.8333, 0.5, 0.4054], ["Ga", 0.0, 0.8333, 0.4054], ["Ga", 1.0, 0.3333, 0.4054], ["N", 0.0, 0.5, 0.3926], ["N", 0.1667, 0.8333, 0.3926], ["N", 0.0, 0.0, 0.3926], ["N", 0.1667, 0.3333, 0.3926], ["N", 0.3333, 0.6667, 0.3926], ["N", 0.3333, 0.1667, 0.3926], ["N", 0.5, 0.5, 0.3926], ["N", 0.6667, 0.8333, 0.3926], ["N", 0.5, 0.0, 0.3926], ["N", 0.6667, 0.3333, 0.3926], ["N", 0.8333, 0.6667, 0.3926], ["N", 0.8333, 0.1667, 0.3926], ["Ga", 0.0, 0.5, 0.3535], ["Ga", 0.1667, 0.8333, 0.3535], ["Ga", 0.0, 0.0, 0.3535], ["Ga", 0.1667, 0.3333, 0.3535], ["Ga", 0.3333, 0.6667, 0.3535], ["Ga", 0.3333, 0.1667, 0.3535], ["Ga", 0.5, 0.5, 0.3535], ["Ga", 0.6667, 0.8333, 0.3535], ["Ga", 0.5, 0.0, 0.3535], ["Ga", 0.6667, 0.3333, 0.3535], ["Ga", 0.8333, 0.6667, 0.3535], ["Ga", 0.8333, 0.1667, 0.3535], ["N", 0.1667, 0.6667, 0.3407], ["N", 0.3333, 1.0, 0.3407], ["N", 0.1667, 0.1667, 0.3407], ["N", 0.3333, 0.5, 0.3407], ["N", 0.5, 0.8333, 0.3407], ["N", 0.5, 0.3333, 0.3407], ["N", 0.6667, 0.6667, 0.3407], ["N", 0.8333, 1.0, 0.3407], ["N", 0.6667, 0.1667, 0.3407], ["N", 0.8333, 0.5, 0.3407], ["N", 0.0, 0.8333, 0.3407], ["N", 1.0, 0.3333, 0.3407], ["H", 0.3333, 1.0, 0.3203], ["H", 0.1667, 0.1667, 0.3203], ["H", 0.3333, 0.5, 0.3203], ["H", 0.5, 0.8333, 0.3203], ["H", 0.6667, 0.6667, 0.3203], ["H", 0.6667, 0.1667, 0.3203], ["H", 0.8333, 0.5, 0.3203], ["H", 0.0, 0.8333, 0.3203], ["H", 1.0, 0.3333, 0.3203], ["Ga", 0.9946, 0.4903, 0.0011], ["Ga", 0.1681, 0.842, 0.0007], ["Ga", 0.9967, 0.012, 0.0004], ["Ga", 0.1458, 0.3114, 0.0009], ["Ga", 0.3254, 0.6614, 0.9971], ["Ga", 0.3384, 0.1653, 0.0087], ["Ga", 0.4947, 0.4925, 0.9982], ["Ga", 0.6685, 0.8267, 0.9996], ["Ga", 0.5074, 0.9973, 0.9977], ["Ga", 0.6699, 0.33, 0.9981], ["Ga", 0.8359, 0.6657, 0.9966], ["Ga", 0.8518, 0.1621, 0.0016], ["N", 0.1623, 0.6676, 0.0113], ["N", 0.3423, 0.9996, 0.0133], ["N", 0.172, 0.1626, 0.0151], ["N", 0.3224, 0.4892, 0.0099], ["N", 0.4963, 0.825, 0.011], ["N", 0.5054, 0.3327, 0.0127], ["N", 0.6642, 0.6568, 0.0112], ["N", 0.8257, 0.9892, 0.0154], ["N", 0.676, 0.1645, 0.0104], ["N", 0.8312, 0.4988, 0.012], ["N", 0.9967, 0.8387, 0.011], ["N", 0.9997, 0.3342, 0.0162], ["Ga", 0.1664, 0.6661, 0.0513], ["Ga", 0.3347, 0.9976, 0.053], ["Ga", 0.1655, 0.1662, 0.0539], ["Ga", 0.3318, 0.499, 0.0508], ["Ga", 0.4998, 0.832, 0.0509], ["Ga", 0.5036, 0.3363, 0.0527], ["Ga", 0.6673, 0.6659, 0.0509], ["Ga", 0.8318, 0.9983, 0.0533], ["Ga", 0.6682, 0.1666, 0.051], ["Ga", 0.8331, 0.5004, 0.0514], ["Ga", 0.9982, 0.8335, 0.0512], ["Ga", 0.9997, 0.3338, 0.0538], ["N", 0.0, 0.5, 0.0648], ["N", 0.1667, 0.8333, 0.0648], ["N", 0.0, 0.0, 0.0648], ["N", 0.1667, 0.3333, 0.0648], ["N", 0.3333, 0.6667, 0.0648], ["N", 0.3333, 0.1667, 0.0648], ["N", 0.5, 0.5, 0.0648], ["N", 0.6667, 0.8333, 0.0648], ["N", 0.5, 0.0, 0.0648], ["N", 0.6667, 0.3333, 0.0648], ["N", 0.8333, 0.6667, 0.0648], ["N", 0.8333, 0.1667, 0.0648], ["Ga", 0.0, 0.5, 0.1039], ["Ga", 0.1667, 0.8333, 0.1039], ["Ga", 0.0, 0.0, 0.1039], ["Ga", 0.1667, 0.3333, 0.1039], ["Ga", 0.3333, 0.6667, 0.1039], ["Ga", 0.3333, 0.1667, 0.1039], ["Ga", 0.5, 0.5, 0.1039], ["Ga", 0.6667, 0.8333, 0.1039], ["Ga", 0.5, 0.0, 0.1039], ["Ga", 0.6667, 0.3333, 0.1039], ["Ga", 0.8333, 0.6667, 0.1039], ["Ga", 0.8333, 0.1667, 0.1039], ["N", 0.1667, 0.6667, 0.1167], ["N", 0.3333, 1.0, 0.1167], ["N", 0.1667, 0.1667, 0.1167], ["N", 0.3333, 0.5, 0.1167], ["N", 0.5, 0.8333, 0.1167], ["N", 0.5, 0.3333, 0.1167], ["N", 0.6667, 0.6667, 0.1167], ["N", 0.8333, 1.0, 0.1167], ["N", 0.6667, 0.1667, 0.1167], ["N", 0.8333, 0.5, 0.1167], ["N", 0.0, 0.8333, 0.1167], ["N", 1.0, 0.3333, 0.1167], ["Ga", 0.1667, 0.6667, 0.1559], ["Ga", 0.3333, 1.0, 0.1559], ["Ga", 0.1667, 0.1667, 0.1559], ["Ga", 0.3333, 0.5, 0.1559], ["Ga", 0.5, 0.8333, 0.1559], ["Ga", 0.5, 0.3333, 0.1559], ["Ga", 0.6667, 0.6667, 0.1559], ["Ga", 0.8333, 1.0, 0.1559], ["Ga", 0.6667, 0.1667, 0.1559], ["Ga", 0.8333, 0.5, 0.1559], ["Ga", 0.0, 0.8333, 0.1559], ["Ga", 1.0, 0.3333, 0.1559], ["N", 0.0, 0.5, 0.1687], ["N", 0.1667, 0.8333, 0.1687], ["N", 0.0, 0.0, 0.1687], ["N", 0.1667, 0.3333, 0.1687], ["N", 0.3333, 0.6667, 0.1687], ["N", 0.3333, 0.1667, 0.1687], ["N", 0.5, 0.5, 0.1687], ["N", 0.6667, 0.8333, 0.1687], ["N", 0.5, 0.0, 0.1687], ["N", 0.6667, 0.3333, 0.1687], ["N", 0.8333, 0.6667, 0.1687], ["N", 0.8333, 0.1667, 0.1687], ["Ga", 0.0, 0.5, 0.2078], ["Ga", 0.1667, 0.8333, 0.2078], ["Ga", 0.0, 0.0, 0.2078], ["Ga", 0.1667, 0.3333, 0.2078], ["Ga", 0.3333, 0.6667, 0.2078], ["Ga", 0.3333, 0.1667, 0.2078], ["Ga", 0.5, 0.5, 0.2078], ["Ga", 0.6667, 0.8333, 0.2078], ["Ga", 0.5, 0.0, 0.2078], ["Ga", 0.6667, 0.3333, 0.2078], ["Ga", 0.8333, 0.6667, 0.2078], ["Ga", 0.8333, 0.1667, 0.2078], ["N", 0.1667, 0.6667, 0.2206], ["N", 0.3333, 1.0, 0.2206], ["N", 0.1667, 0.1667, 0.2206], ["N", 0.3333, 0.5, 0.2206], ["N", 0.5, 0.8333, 0.2206], ["N", 0.5, 0.3333, 0.2206], ["N", 0.6667, 0.6667, 0.2206], ["N", 0.8333, 1.0, 0.2206], ["N", 0.6667, 0.1667, 0.2206], ["N", 0.8333, 0.5, 0.2206], ["N", 0.0, 0.8333, 0.2206], ["N", 1.0, 0.3333, 0.2206], ["H", 0.3333, 1.0, 0.241], ["H", 0.1667, 0.1667, 0.241], ["H", 0.3333, 0.5, 0.241], ["H", 0.5, 0.8333, 0.241], ["H", 0.6667, 0.6667, 0.241], ["H", 0.6667, 0.1667, 0.241], ["H", 0.8333, 0.5, 0.241], ["H", 0.0, 0.8333, 0.241], ["H", 1.0, 0.3333, 0.241], ["N", 0.0464, 0.3029, 0.9162], ["La", 0.5733, 0.2263, 0.616], ["N", 0.734, 0.9704, 0.8209], ["La", 0.9918, 0.0689, 0.9301], ["O", 0.1648, 0.2948, 0.599], ["N", 0.6326, 0.4632, 0.7713], ["O", 0.0095, 0.0, 0.8803], ["La", 0.6978, 0.6375, 0.684], ["N", 0.1161, 0.8486, 0.7196], ["La", 0.2779, 0.4416, 0.9387], ["N", 0.2638, 0.4255, 0.7726], ["O", 0.509, 0.9986, 0.9607], ["O", 0.793, 0.1983, 0.7127], ["O", 0.8264, 0.1768, 0.6012], ["La", 0.0301, 0.3503, 0.6252], ["N", 0.8251, 0.4174, 0.9044], ["N", 0.0706, 0.7299, 0.8448], ["O", 0.5829, 0.7749, 0.7745], ["La", 0.5012, 0.5724, 0.8695], ["La", 0.0469, 0.6363, 0.689], ["O", 0.2356, 0.3758, 0.8605], ["O", 0.3084, 0.6528, 0.9595], ["N", 0.1745, 0.8234, 0.9057], ["La", 0.9068, 0.6546, 0.6182], ["O", 0.5704, 0.7118, 0.6551], ["O", 0.5848, 0.4084, 0.6568], ["La", 0.6636, 0.4893, 0.9346], ["O", 0.8105, 0.8289, 0.7162], ["La", 0.4931, 0.5497, 0.7556], ["La", 0.4984, 0.8826, 0.8049], ["O", 0.6598, 0.3231, 0.9607], ["N", 0.4598, 0.8718, 0.7179], ["La", 0.2556, 0.1844, 0.8752], ["O", 0.4457, 0.6149, 0.9114], ["O", 0.4947, 0.2011, 0.7114], ["O", 0.2901, 0.4262, 0.6568], ["La", 0.0313, 0.9594, 0.6911], ["La", 0.717, 0.7481, 0.8115], ["La", 0.704, 0.2966, 0.6805], ["N", 0.6748, 0.506, 0.5872], ["O", 0.9888, 0.514, 0.5998], ["La", 0.2703, 0.4977, 0.8204], ["O", 0.9358, 0.4099, 0.6637], ["La", 0.7962, 0.9895, 0.8679], ["O", 0.1474, 0.1862, 0.7123], ["O", 0.4932, 0.0504, 0.8967], ["O", 0.8477, 0.2193, 0.8575], ["La", 0.1526, 0.5611, 0.7592], ["La", 0.346, 0.0339, 0.9337], ["O", 0.7024, 0.3326, 0.8245], ["La", 0.374, 0.6527, 0.6896], ["La", 0.8993, 0.7134, 0.7478], ["O", 0.1831, 0.8777, 0.9644], ["La", 0.3434, 0.972, 0.746], ["O", 0.4938, 0.4982, 0.8221], ["La", 0.6904, 0.979, 0.7386], ["N", 0.5811, 0.0929, 0.6521], ["O", 0.2396, 0.1711, 0.9227], ["La", 0.1612, 0.0896, 0.6208], ["O", 0.7032, 0.8413, 0.9634], ["N", 0.2583, 0.7509, 0.6624], ["La", 0.3022, 0.8099, 0.6178], ["O", 0.2415, 0.0787, 0.6636], ["La", 0.3917, 0.9788, 0.6822], ["O", 0.7634, 0.0141, 0.9142], ["La", 0.079, 0.6656, 0.9439], ["O", 0.9843, 0.4467, 0.965], ["N", 0.9257, 0.7755, 0.7926], ["O", 0.6802, 0.8152, 0.5995], ["La", 0.1628, 0.9137, 0.8106], ["O", 0.9134, 0.1422, 0.7662], ["La", 0.3226, 0.8644, 0.8683], ["N", 0.4099, 0.7243, 0.8409], ["O", 0.9204, 0.7417, 0.6609], ["O", 0.7408, 0.7401, 0.8601], ["O", 0.5133, 0.3735, 0.8864], ["N", 0.1118, 0.8444, 0.6013], ["La", 0.7107, 0.9819, 0.6313], ["N", 0.3457, 0.0789, 0.8419], ["La", 0.9606, 0.7571, 0.8798], ["La", 0.9052, 0.5512, 0.8119], ["O", 0.5099, 0.9958, 0.5987], ["O", 0.7948, 0.5166, 0.7092], ["O", 0.8577, 0.65, 0.9593], ["O", 0.0381, 0.4413, 0.8089], ["O", 0.284, 0.1079, 0.778], ["La", 0.4597, 0.5449, 0.6235], ["N", 0.3685, 0.1886, 0.6], ["O", 0.4842, 0.5235, 0.7085], ["O", 0.6065, 0.0975, 0.7695], ["O", 0.4771, 0.4632, 0.9614], ["N", 0.0023, 0.164, 0.9751], ["La", 0.4884, 0.2966, 0.807], ["O", 0.2673, 0.8052, 0.7808], ["N", 0.1466, 0.5161, 0.7126], ["O", 0.3401, 0.6388, 0.5995], ["La", 0.6389, 0.2612, 0.8728], ["La", 0.1357, 0.1907, 0.7604], ["La", 0.0166, 0.29, 0.6951], ["O", 0.9568, 0.1269, 0.6508], ["La", 0.0265, 0.3998, 0.8784], ["O", 0.9267, 0.5188, 0.7633], ["La", 0.8292, 0.1975, 0.8057], ["La", 0.8231, 0.2631, 0.9384], ["La", 0.3693, 0.3038, 0.6862], ["La", 0.7023, 0.3352, 0.7462], ["La", 0.5492, 0.8391, 0.9362]]}, "structure_after_r2scan": {"lattice_angstrom": [[9.567, 5.524, 0.0], [-9.567, 5.524, 0.0], [0.0, 0.0, 49.986]], "sites_fractional": [["Ga", 0.0054, 0.5059, 0.5619], ["Ga", 0.1515, 0.8338, 0.564], ["Ga", 0.9949, 0.9963, 0.5543], ["Ga", 0.1695, 0.326, 0.5627], ["Ga", 0.3358, 0.661, 0.5626], ["Ga", 0.339, 0.163, 0.5632], ["Ga", 0.5202, 0.4991, 0.5607], ["Ga", 0.6655, 0.8328, 0.5641], ["Ga", 0.5013, 0.999, 0.5615], ["Ga", 0.674, 0.3585, 0.5581], ["Ga", 0.8146, 0.6518, 0.5601], ["Ga", 0.835, 0.1772, 0.5645], ["N", 0.1721, 0.6724, 0.55], ["N", 0.3293, 0.993, 0.5493], ["N", 0.1684, 0.1602, 0.5484], ["N", 0.3402, 0.4941, 0.5505], ["N", 0.501, 0.8319, 0.5492], ["N", 0.496, 0.3277, 0.5463], ["N", 0.6649, 0.6742, 0.5464], ["N", 0.8303, 0.0058, 0.5502], ["N", 0.6679, 0.1769, 0.5502], ["N", 0.8463, 0.5066, 0.5456], ["N", 0.9858, 0.8245, 0.5476], ["N", 0.0059, 0.3365, 0.5498], ["Ga", 0.1677, 0.668, 0.5106], ["Ga", 0.3326, 0.9987, 0.5103], ["Ga", 0.1693, 0.1679, 0.509], ["Ga", 0.3348, 0.4994, 0.5104], ["Ga", 0.4998, 0.8325, 0.5102], ["Ga", 0.4986, 0.3322, 0.5083], ["Ga", 0.6664, 0.6682, 0.5086], ["Ga", 0.8301, 0.0004, 0.5096], ["Ga", 0.6667, 0.168, 0.5103], ["Ga", 0.8358, 0.501, 0.5078], ["Ga", 0.9988, 0.8302, 0.5086], ["Ga", 0.0006, 0.334, 0.5104], ["N", 0.0, 0.5, 0.4965], ["N", 0.1667, 0.8333, 0.4965], ["N", 0.0, 0.0, 0.4965], ["N", 0.1667, 0.3333, 0.4965], ["N", 0.3333, 0.6667, 0.4965], ["N", 0.3333, 0.1667, 0.4965], ["N", 0.5, 0.5, 0.4965], ["N", 0.6667, 0.8333, 0.4965], ["N", 0.5, 0.0, 0.4965], ["N", 0.6667, 0.3333, 0.4965], ["N", 0.8333, 0.6667, 0.4965], ["N", 0.8333, 0.1667, 0.4965], ["Ga", 0.0, 0.5, 0.4574], ["Ga", 0.1667, 0.8333, 0.4574], ["Ga", 0.0, 0.0, 0.4574], ["Ga", 0.1667, 0.3333, 0.4574], ["Ga", 0.3333, 0.6667, 0.4574], ["Ga", 0.3333, 0.1667, 0.4574], ["Ga", 0.5, 0.5, 0.4574], ["Ga", 0.6667, 0.8333, 0.4574], ["Ga", 0.5, 0.0, 0.4574], ["Ga", 0.6667, 0.3333, 0.4574], ["Ga", 0.8333, 0.6667, 0.4574], ["Ga", 0.8333, 0.1667, 0.4574], ["N", 0.1667, 0.6667, 0.4446], ["N", 0.3333, 1.0, 0.4446], ["N", 0.1667, 0.1667, 0.4446], ["N", 0.3333, 0.5, 0.4446], ["N", 0.5, 0.8333, 0.4446], ["N", 0.5, 0.3333, 0.4446], ["N", 0.6667, 0.6667, 0.4446], ["N", 0.8333, 1.0, 0.4446], ["N", 0.6667, 0.1667, 0.4446], ["N", 0.8333, 0.5, 0.4446], ["N", 0.0, 0.8333, 0.4446], ["N", 1.0, 0.3333, 0.4446], ["Ga", 0.1667, 0.6667, 0.4054], ["Ga", 0.3333, 1.0, 0.4054], ["Ga", 0.1667, 0.1667, 0.4054], ["Ga", 0.3333, 0.5, 0.4054], ["Ga", 0.5, 0.8333, 0.4054], ["Ga", 0.5, 0.3333, 0.4054], ["Ga", 0.6667, 0.6667, 0.4054], ["Ga", 0.8333, 1.0, 0.4054], ["Ga", 0.6667, 0.1667, 0.4054], ["Ga", 0.8333, 0.5, 0.4054], ["Ga", 0.0, 0.8333, 0.4054], ["Ga", 1.0, 0.3333, 0.4054], ["N", 0.0, 0.5, 0.3926], ["N", 0.1667, 0.8333, 0.3926], ["N", 0.0, 0.0, 0.3926], ["N", 0.1667, 0.3333, 0.3926], ["N", 0.3333, 0.6667, 0.3926], ["N", 0.3333, 0.1667, 0.3926], ["N", 0.5, 0.5, 0.3926], ["N", 0.6667, 0.8333, 0.3926], ["N", 0.5, 0.0, 0.3926], ["N", 0.6667, 0.3333, 0.3926], ["N", 0.8333, 0.6667, 0.3926], ["N", 0.8333, 0.1667, 0.3926], ["Ga", 0.0, 0.5, 0.3535], ["Ga", 0.1667, 0.8333, 0.3535], ["Ga", 0.0, 0.0, 0.3535], ["Ga", 0.1667, 0.3333, 0.3535], ["Ga", 0.3333, 0.6667, 0.3535], ["Ga", 0.3333, 0.1667, 0.3535], ["Ga", 0.5, 0.5, 0.3535], ["Ga", 0.6667, 0.8333, 0.3535], ["Ga", 0.5, 0.0, 0.3535], ["Ga", 0.6667, 0.3333, 0.3535], ["Ga", 0.8333, 0.6667, 0.3535], ["Ga", 0.8333, 0.1667, 0.3535], ["N", 0.1667, 0.6667, 0.3407], ["N", 0.3333, 1.0, 0.3407], ["N", 0.1667, 0.1667, 0.3407], ["N", 0.3333, 0.5, 0.3407], ["N", 0.5, 0.8333, 0.3407], ["N", 0.5, 0.3333, 0.3407], ["N", 0.6667, 0.6667, 0.3407], ["N", 0.8333, 1.0, 0.3407], ["N", 0.6667, 0.1667, 0.3407], ["N", 0.8333, 0.5, 0.3407], ["N", 0.0, 0.8333, 0.3407], ["N", 1.0, 0.3333, 0.3407], ["H", 0.3333, 1.0, 0.3203], ["H", 0.1667, 0.1667, 0.3203], ["H", 0.3333, 0.5, 0.3203], ["H", 0.5, 0.8333, 0.3203], ["H", 0.6667, 0.6667, 0.3203], ["H", 0.6667, 0.1667, 0.3203], ["H", 0.8333, 0.5, 0.3203], ["H", 0.0, 0.8333, 0.3203], ["H", 1.0, 0.3333, 0.3203], ["Ga", 0.9957, 0.4952, 0.0009], ["Ga", 0.1675, 0.8448, 0.0005], ["Ga", 0.9968, 0.0148, 1.0], ["Ga", 0.1459, 0.3149, 0.0006], ["Ga", 0.3258, 0.6661, 0.9971], ["Ga", 0.3382, 0.1679, 0.0084], ["Ga", 0.4944, 0.4961, 0.9984], ["Ga", 0.6672, 0.8289, 0.9998], ["Ga", 0.5066, 0.0009, 0.9982], ["Ga", 0.6706, 0.3343, 0.9974], ["Ga", 0.8359, 0.6692, 0.9972], ["Ga", 0.8523, 0.1655, 0.0009], ["N", 0.1629, 0.6714, 0.0117], ["N", 0.3415, 0.002, 0.0136], ["N", 0.1721, 0.1655, 0.0151], ["N", 0.3225, 0.4931, 0.0103], ["N", 0.4965, 0.8288, 0.0115], ["N", 0.5055, 0.3352, 0.0127], ["N", 0.6642, 0.6598, 0.0117], ["N", 0.8259, 0.9922, 0.0152], ["N", 0.6765, 0.1685, 0.0105], ["N", 0.8315, 0.5017, 0.0123], ["N", 0.9971, 0.8418, 0.0115], ["N", 0.9995, 0.3377, 0.016], ["Ga", 0.1663, 0.6667, 0.0511], ["Ga", 0.3346, 0.998, 0.0528], ["Ga", 0.1655, 0.1664, 0.0536], ["Ga", 0.3313, 0.4993, 0.0505], ["Ga", 0.4996, 0.8324, 0.0508], ["Ga", 0.5038, 0.3366, 0.0523], ["Ga", 0.6673, 0.6662, 0.0509], ["Ga", 0.8318, 0.9988, 0.0529], ["Ga", 0.6688, 0.1674, 0.0506], ["Ga", 0.833, 0.5006, 0.0511], ["Ga", 0.9982, 0.8341, 0.051], ["Ga", 0.9996, 0.3341, 0.0534], ["N", 0.0, 0.5, 0.0648], ["N", 0.1667, 0.8333, 0.0648], ["N", 0.0, 0.0, 0.0648], ["N", 0.1667, 0.3333, 0.0648], ["N", 0.3333, 0.6667, 0.0648], ["N", 0.3333, 0.1667, 0.0648], ["N", 0.5, 0.5, 0.0648], ["N", 0.6667, 0.8333, 0.0648], ["N", 0.5, 0.0, 0.0648], ["N", 0.6667, 0.3333, 0.0648], ["N", 0.8333, 0.6667, 0.0648], ["N", 0.8333, 0.1667, 0.0648], ["Ga", 0.0, 0.5, 0.1039], ["Ga", 0.1667, 0.8333, 0.1039], ["Ga", 0.0, 0.0, 0.1039], ["Ga", 0.1667, 0.3333, 0.1039], ["Ga", 0.3333, 0.6667, 0.1039], ["Ga", 0.3333, 0.1667, 0.1039], ["Ga", 0.5, 0.5, 0.1039], ["Ga", 0.6667, 0.8333, 0.1039], ["Ga", 0.5, 0.0, 0.1039], ["Ga", 0.6667, 0.3333, 0.1039], ["Ga", 0.8333, 0.6667, 0.1039], ["Ga", 0.8333, 0.1667, 0.1039], ["N", 0.1667, 0.6667, 0.1167], ["N", 0.3333, 1.0, 0.1167], ["N", 0.1667, 0.1667, 0.1167], ["N", 0.3333, 0.5, 0.1167], ["N", 0.5, 0.8333, 0.1167], ["N", 0.5, 0.3333, 0.1167], ["N", 0.6667, 0.6667, 0.1167], ["N", 0.8333, 1.0, 0.1167], ["N", 0.6667, 0.1667, 0.1167], ["N", 0.8333, 0.5, 0.1167], ["N", 0.0, 0.8333, 0.1167], ["N", 1.0, 0.3333, 0.1167], ["Ga", 0.1667, 0.6667, 0.1559], ["Ga", 0.3333, 1.0, 0.1559], ["Ga", 0.1667, 0.1667, 0.1559], ["Ga", 0.3333, 0.5, 0.1559], ["Ga", 0.5, 0.8333, 0.1559], ["Ga", 0.5, 0.3333, 0.1559], ["Ga", 0.6667, 0.6667, 0.1559], ["Ga", 0.8333, 1.0, 0.1559], ["Ga", 0.6667, 0.1667, 0.1559], ["Ga", 0.8333, 0.5, 0.1559], ["Ga", 0.0, 0.8333, 0.1559], ["Ga", 1.0, 0.3333, 0.1559], ["N", 0.0, 0.5, 0.1687], ["N", 0.1667, 0.8333, 0.1687], ["N", 0.0, 0.0, 0.1687], ["N", 0.1667, 0.3333, 0.1687], ["N", 0.3333, 0.6667, 0.1687], ["N", 0.3333, 0.1667, 0.1687], ["N", 0.5, 0.5, 0.1687], ["N", 0.6667, 0.8333, 0.1687], ["N", 0.5, 0.0, 0.1687], ["N", 0.6667, 0.3333, 0.1687], ["N", 0.8333, 0.6667, 0.1687], ["N", 0.8333, 0.1667, 0.1687], ["Ga", 0.0, 0.5, 0.2078], ["Ga", 0.1667, 0.8333, 0.2078], ["Ga", 0.0, 0.0, 0.2078], ["Ga", 0.1667, 0.3333, 0.2078], ["Ga", 0.3333, 0.6667, 0.2078], ["Ga", 0.3333, 0.1667, 0.2078], ["Ga", 0.5, 0.5, 0.2078], ["Ga", 0.6667, 0.8333, 0.2078], ["Ga", 0.5, 0.0, 0.2078], ["Ga", 0.6667, 0.3333, 0.2078], ["Ga", 0.8333, 0.6667, 0.2078], ["Ga", 0.8333, 0.1667, 0.2078], ["N", 0.1667, 0.6667, 0.2206], ["N", 0.3333, 1.0, 0.2206], ["N", 0.1667, 0.1667, 0.2206], ["N", 0.3333, 0.5, 0.2206], ["N", 0.5, 0.8333, 0.2206], ["N", 0.5, 0.3333, 0.2206], ["N", 0.6667, 0.6667, 0.2206], ["N", 0.8333, 1.0, 0.2206], ["N", 0.6667, 0.1667, 0.2206], ["N", 0.8333, 0.5, 0.2206], ["N", 0.0, 0.8333, 0.2206], ["N", 1.0, 0.3333, 0.2206], ["H", 0.3333, 1.0, 0.241], ["H", 0.1667, 0.1667, 0.241], ["H", 0.3333, 0.5, 0.241], ["H", 0.5, 0.8333, 0.241], ["H", 0.6667, 0.6667, 0.241], ["H", 0.6667, 0.1667, 0.241], ["H", 0.8333, 0.5, 0.241], ["H", 0.0, 0.8333, 0.241], ["H", 1.0, 0.3333, 0.241], ["N", 0.0558, 0.3292, 0.9149], ["La", 0.5868, 0.2319, 0.6128], ["N", 0.7397, 0.0144, 0.8224], ["La", 0.0052, 0.1003, 0.9287], ["O", 0.1488, 0.2797, 0.5984], ["N", 0.6433, 0.5057, 0.7694], ["O", 0.0207, 0.0359, 0.8799], ["La", 0.7103, 0.6908, 0.6862], ["N", 0.1204, 0.8983, 0.7205], ["La", 0.2876, 0.4616, 0.9371], ["N", 0.2691, 0.4879, 0.7714], ["O", 0.5037, 0.007, 0.9616], ["O", 0.8, 0.2567, 0.7126], ["O", 0.8288, 0.1938, 0.6011], ["La", 0.0511, 0.3765, 0.6255], ["N", 0.8404, 0.4609, 0.9059], ["N", 0.0877, 0.7823, 0.845], ["O", 0.5899, 0.8222, 0.7746], ["La", 0.5111, 0.6075, 0.8689], ["La", 0.0569, 0.6939, 0.6883], ["O", 0.2532, 0.4184, 0.8604], ["O", 0.3112, 0.6638, 0.9601], ["N", 0.1836, 0.8474, 0.906], ["La", 0.9057, 0.6442, 0.6222], ["O", 0.5845, 0.7699, 0.6562], ["O", 0.598, 0.4806, 0.6576], ["La", 0.6653, 0.508, 0.9345], ["O", 0.8179, 0.8828, 0.7188], ["La", 0.5052, 0.5963, 0.7556], ["La", 0.5064, 0.9275, 0.8055], ["O", 0.6601, 0.3342, 0.9604], ["N", 0.4605, 0.9158, 0.7191], ["La", 0.2695, 0.2258, 0.8757], ["O", 0.4598, 0.6409, 0.9121], ["O", 0.4979, 0.2482, 0.7077], ["O", 0.2969, 0.4751, 0.6557], ["La", 0.0369, 0.0106, 0.6922], ["La", 0.7258, 0.7935, 0.8118], ["La", 0.7103, 0.352, 0.6791], ["N", 0.6794, 0.5084, 0.5877], ["O", 0.9923, 0.5179, 0.5987], ["La", 0.279, 0.5416, 0.8201], ["O", 0.9362, 0.4776, 0.6578], ["La", 0.8005, 0.0229, 0.8689], ["O", 0.1504, 0.2397, 0.7122], ["O", 0.5003, 0.0841, 0.8975], ["O", 0.8374, 0.2488, 0.8613], ["La", 0.1877, 0.6405, 0.7548], ["La", 0.347, 0.0503, 0.9341], ["O", 0.7165, 0.3788, 0.8249], ["La", 0.3815, 0.6998, 0.6885], ["La", 0.9122, 0.7656, 0.7495], ["O", 0.18, 0.8863, 0.9647], ["La", 0.3591, 0.0369, 0.7462], ["O", 0.5056, 0.5413, 0.8213], ["La", 0.6955, 0.0243, 0.7395], ["N", 0.6011, 0.1379, 0.652], ["O", 0.2516, 0.1999, 0.9238], ["La", 0.159, 0.0867, 0.6209], ["O", 0.6932, 0.8393, 0.9639], ["N", 0.2687, 0.7991, 0.6612], ["La", 0.3022, 0.8237, 0.6166], ["O", 0.2456, 0.1189, 0.6644], ["La", 0.4032, 0.0262, 0.681], ["O", 0.7684, 0.0377, 0.9157], ["La", 0.0748, 0.6755, 0.9424], ["O", 0.9876, 0.4589, 0.9649], ["N", 0.937, 0.8241, 0.794], ["O", 0.6713, 0.8163, 0.6005], ["La", 0.1726, 0.9707, 0.8109], ["O", 0.9156, 0.1929, 0.7669], ["La", 0.3305, 0.8997, 0.8677], ["N", 0.4197, 0.763, 0.8411], ["O", 0.9272, 0.79, 0.6608], ["O", 0.751, 0.7775, 0.8602], ["O", 0.5218, 0.4094, 0.8873], ["N", 0.0991, 0.8404, 0.6007], ["La", 0.7175, 0.0095, 0.6332], ["N", 0.3678, 0.131, 0.8428], ["La", 0.9727, 0.7967, 0.8802], ["La", 0.9261, 0.6021, 0.8137], ["O", 0.5213, 0.9988, 0.5985], ["O", 0.8105, 0.5659, 0.7095], ["O", 0.8589, 0.6603, 0.9605], ["O", 0.0348, 0.4639, 0.8233], ["O", 0.2895, 0.1692, 0.7784], ["La", 0.4947, 0.5953, 0.6248], ["N", 0.364, 0.1697, 0.6004], ["O", 0.4895, 0.5713, 0.7085], ["O", 0.6081, 0.1477, 0.7696], ["O", 0.4758, 0.4701, 0.9622], ["N", 0.0027, 0.1685, 0.9754], ["La", 0.5038, 0.3416, 0.8058], ["O", 0.2824, 0.8741, 0.7815], ["N", 0.1511, 0.5665, 0.7106], ["O", 0.3318, 0.639, 0.5997], ["La", 0.6388, 0.2907, 0.8718], ["La", 0.1404, 0.2501, 0.7599], ["La", 0.0187, 0.3397, 0.6945], ["O", 0.9537, 0.1693, 0.6543], ["La", 0.0332, 0.436, 0.8764], ["O", 0.9575, 0.5712, 0.7667], ["La", 0.836, 0.244, 0.8084], ["La", 0.828, 0.2861, 0.9357], ["La", 0.3732, 0.3518, 0.6852], ["La", 0.738, 0.3911, 0.747], ["La", 0.554, 0.8585, 0.9361]]}, "definitions": "The barrier for holes is the channel's valence edge less the insulator's, and that for electrons is the insulator's conduction edge less the channel's. By our own rule, the glass's valence edge passes over one filled level for every 20 anions, which in oxides usually puts it 0.2 to 0.7 eV under the highest, and with nitrogen can put it further. Its conduction edge passes over up to as many empty levels that are spread over fewer than ten atoms.", "run_times": ["r²SCAN and HSE06 on the channel's crystal (4 atoms): 11 s on 16 vCPUs (Intel Xeon).", "melt, quench and vibrations of the glass with PET-MAD, 6 runs (92 atoms): 809 to 1,671 s each on 4 vCPUs (AMD EPYC, Intel Xeon).", "r²SCAN relaxation of the glass in the DFT code, 6 runs (92 atoms): 412 to 1,314 s each on 16 vCPUs (AMD EPYC).", "levels of the glass in the DFT code, once with HSE06 and twice with dielectric-dependent PBE0, 6 runs (92 atoms): 327 to 481 s each on 16 vCPUs (AMD EPYC).", "melt and quench of the insulator on the channel with PET-MAD, 10 runs (275 atoms): 1,224 to 1,689 s each on 16 vCPUs (AMD EPYC).", "r²SCAN relaxation of the stack in the DFT code, 10 runs (365 atoms): 726 to 2,485 s each on 16 vCPUs (AMD EPYC, Intel Xeon)."]}